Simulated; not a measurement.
{"formula": "CaMnRhSi2", "space_group": "I-4m2", "property": "optical response and colour of a metal", "method": {"name": "r²SCAN", "program": "dft", "known_error": "In our tests on 21 metals, its reflectance near 633 nm missed the measured one by 4 percentage points in the median, but by 19 to 28 in copper, TiN and AuAl₂, and in an earlier test by 38 in VN."}, "notes": ["The spectrum is that of independent particles, without local fields or spin–orbit coupling. The free electrons' damping isn't calculated, but taken as 0.1 eV. The transitions between bands are smeared by 0.1 eV, and their lifetimes, which would smooth peaks and dips, are left out.", "A reflectance is a flat surface's at normal incidence, and the colour is that of its mirror reflection in daylight. They and ε are means over polarisations. The film is free-standing and has that mean ε, and the sunlight is AM1.5G. The sphere is far smaller than the wavelength, and a value for a range is a mean over photon energy. The dip is the lowest clear local minimum from 390 to 750 nm, and its place is only rough.", "These are the figures of the magnetic order that is given, and can change much with that order. The plasma energy and colour can be far off if the moments are false.", "The lowest plasmon is taken as the first energy at which ε₁ rises through zero with an ε₂ under 2, or under 5 if that zero is sharp. The strongest peak of energy loss can lie far higher. Over 8 eV ε₁ often grazes zero, so the plasmon can be many eV wide, and another zero could have counted. Its energy hasn't been tested against measurement.", "The remaining notes are on the crystal's structure and ground state.", "r²SCAN can give a metal moments that are too large, or that the real one lacks, and can choose the wrong order."], "structure": {"cell": {"a": 4.009, "c": 10.345}, "sites": [["Ca", "2a", 0, 0, 0], ["Mn", "2c", 0, 0.5, 0.25], ["Rh", "2d", 0, 0.5, 0.75], ["Si", "4e", 0, 0, 0.3797]], "relaxed_in": "r²SCAN", "starting_structure": "a calculated one, made by putting other elements into a structure from the Materials Project or the Crystallography Open Database and relaxing it with the learned potential PET-OMat"}, "values": {"unscreened_plasma_energy_of_free_electrons_eV": 3.66, "least_unscreened_plasma_energy_over_polarisations_eV": 3.59, "polarisation_of_plasmon_and_onset": "none, as they are those of the mean ε", "lowest_plasmon_eV": 16.88, "interband_onset_eV": null, "reflectance_percent": {"450 nm": 44, "550 nm": 50, "633 nm": 51, "650 nm": 52}, "permittivity_at_633_nm": {"ε1": 0.7, "ε2": 18}, "dip_in_reflectance": {"wavelength_nm": 390, "reflectance_percent": 41}, "interband_ε2": {"0.5 eV": 38, "0.75 eV": 32, "1 eV": 20, "1.25 eV": 19, "1.5 eV": 19, "2 eV": 17, "3 eV": 12, "5 eV": 5.8}, "colour_CIELAB": {"L*": 76, "a*": -1, "b*": 6, "C*": 6}, "sunlight_absorbed_by_an_opaque_piece_percent": 48, "daylight_through_a_10_nm_film_percent": 29, "width_of_hyperbolic_range_eV": 0.0, "absorption_of_a_small_sphere_in_water_um2_per_um3": {"400 to 700 nm": 17, "700 to 1350 nm": 6.4}, "mean_interband_ε2_from_800_to_2500_nm": 25}, "ground_state": {"method": "r²SCAN", "program": "dft", "energy_above_hull_meV_per_atom": 28, "magnetic_order": "ferromagnetic"}, "notes_on_the_results": {"notes": ["The free electrons' plasma energy is 3.66 eV (3.7 across c and 3.6 along c). The mean ε₁ first rises through zero at 1.05 eV, but with an ε₂ of 20 that is too damped to count as a plasmon. The lowest zero that is sharp, or has little loss, is the plasmon at 16.88 eV.", "Up to 8 eV, the mean ε₂ of the transitions between bands has a local peak of 39 at 0.6 eV. It is already over 1 at 0.3 eV, the lowest energy that is looked at, so no onset is given. A clear window, in which it stays under 1 just above the plasmon, is looked for only where the plasmon lies under 5 eV.", "At 633 nm, by axis, ε is −1.3 + 20i across c and 4.7 + 14i along c. Depending on the polarisation, it reflects 55% across c and 43% along c, a contrast of 11 points by the unrounded values.", "The absorption of a small sphere of it in water has no strong, clear peak between 0.5 and 5 eV, but rises to 64 μm² per μm³ by 5 eV. The sphere's plasmon needs ε₁ near −3.5 and a small ε₂.", "From 1.88 eV to 2.84 eV, ε₁ is negative for one polarisation and positive for another, and that is the widest of several such stretches. But to count as hyperbolic it has to be larger in size than ε₂ in both, and no such range is 0.05 eV wide. Within that stretch it comes nearest at 2.60 eV, where ε is −1.6 + 12i across c and 5.2 + 11i along c."]}, "run_times": {"this_property": ["r²SCAN single point with independent-particle optics (5 atoms, 12×12×12 k-mesh, 68 bands, k·p interpolation between the k-points, spin-polarised): 1.8 min on 4 vCPUs (AMD EPYC)."]}}